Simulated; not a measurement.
{"formula": "Al", "space_group": "P4_132", "property": "relaxed structure and formation energy", "method": {"name": "r²SCAN", "program": "dft", "known_error": "On elements in our tests, it missed measured volumes by 1.5% on average. Its competing phases and elements may have used any of our builds. Put on one zero, their energies agreed within 0.13 meV per atom in nine of ten, but about one magnetic run in fifty ended in another state."}, "notes": ["A learned potential took the relaxation's first steps, and DFT finished it. No distortion of lower symmetry was looked for, except any that an order of spins or orbitals brings, so the crystal may be unstable against one.", "The hull is built from a list of measured and predicted phases of these elements, in the same method. Most of those were relaxed by a learned potential and then loosely by DFT, which in a few left the potential's cell as it was.", "The states at the Fermi level are averaged over about 0.1 eV.", "A label such as Al1 counts that element's sites, in the structure's order.", "The formation energy is relative to fcc Al."], "values": {"formation_energy_eV_per_atom": 0.077, "energy_above_hull_meV_per_atom": 77, "cohesive_energy_eV_per_atom": 3.52, "band_gap_eV": 0.0, "states_at_fermi_level_per_eV_per_atom": 0.39, "unenhanced_sommerfeld_coefficient_mJ_per_K2_per_mol_of_atoms": 0.91, "density_g_per_cm3": 2.72, "volume_Å3_per_atom": 16.45, "magnetic_order": "none", "dimensions_of_bonding": 3, "is_polar": false, "nearest_neighbours_Å": {"Al–Al": 2.63}, "neighbours": {"Al1": "12 Al at 2.63 to 2.91 Å [distorted icosahedron]", "Al2": "12 Al at 2.77 to 3.06 Å"}}, "measured": ["Measured on Al (face-centered cubic, Fm-3m): Sommerfeld coefficient 1.35 mJ/(K²·mol of atoms).", "Measured on Al (Fm-3m): Sommerfeld coefficient 1.35 mJ/(K² mol of atoms) (from the low-temperature heat capacity).", "Measured on Al (phase not stated): Sommerfeld coefficient 1.35 mJ/(K²·mol of atoms) (printed for a 27 g block, i.e. one mole).", "Measured on Al (Fm-3m): band gap 0 eV (a metal, no gap).", "Measured on Al (phase not stated): band gap 0 eV (a metal, no gap).", "Measured on Al (Fm-3m): cohesive energy 329.7 kJ/mol, or 3.417 eV per atom.", "Measured on Al (Fm-3m): cohesive energy 3.36 eV per atom (sublimation energy).", "Measured on Al (fcc, Fm-3m): cohesive energy 3.39 eV per atom.", "Measured on Al (fcc, Fm-3m): density 2.7 g/cm³.", "Measured on Al (Fm-3m): density 2.699 g/cm³ (298 K, hard drawn).", "Measured on Al (phase not stated): density 2.7 g/cm³ (293 K, cubic).", "Measured on Al (Fm-3m): volume 16.60 Å³/atom (diffraction).", "Measured on Al (Fm-3m): volume 16.41 Å³/atom (diffraction)."], "structure": {"cell": {"a": 6.903}, "sites": [["Al", "8c", 0.0539, 0.0539, 0.0539], ["Al", "12d", 0.125, 0.1943, 0.4443]], "relaxed_in": "r²SCAN", "before_relaxation": {"source": "a calculated one from the Open Quantum Materials Database", "space_group": "P4_132", "cell": {"a": 6.982}, "sites": [["Al", "8c", 0.0533, 0.0533, 0.0533], ["Al", "12d", 0.125, 0.1955, 0.4455]]}}, "notes_on_the_results": {"notes": ["Another structure of this formula, a measured one (COD 9012002) in space group Fm-3m, lies 76 meV per atom below the crystal. That structure has a formation energy of 0.001 eV per atom and 15.9 Å³ per atom, and is listed with 1 atom in its primitive cell. On its own mesh of k-points, that structure's gap is zero in r²SCAN.", "No moments survive from a start with parallel spins."]}, "run_times": {"relaxation_and_ground_state": ["The learned potential PET-MAD, first guess at the structure, which DFT may not use (20 atoms): 12 s on 4 vCPUs (AMD EPYC).", "r²SCAN single point, 2 runs (20 atoms): 14 s (7×7×7 k-mesh) and 29 s (32 k-points, spin-polarised) on 4 vCPUs.", "r²SCAN relaxation (20 atoms, 128 k-points, 5 steps): 5 s on 16 vCPUs (AMD EPYC).", "r²SCAN single point with band energies (20 atoms, 128 k-points, bands at 48 k-points): 11 s on 16 vCPUs (Intel Xeon).", "Together these used 7.9 vCPU-minutes."]}}